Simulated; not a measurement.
{"material": "amorphous SiO₂/largely crystalline HfO₂ with an oxide layer of 50% Sn and 50% Zr", "family": "dipole layers between amorphous silica and largely crystalline hafnia", "design": {"dopant": "Zr", "codopant": "Sn", "share": 50}, "added_cations_1e14_per_cm2": {"Sn": 3.63, "Zr": 3.63}, "method": "Learned potentials made this structure. NEP89 quenched the two films, and PET-MAD relaxed them, and then, with every mass set to 25 u, melted the middle of the stack at 5000 K, held it at 3200 K for 4.5 ps, cooled it to 1400 K in 9 ps and then to 100 K, and relaxed it. r²SCAN at 500 eV (PAW, Γ point, dipole correction) then relaxed it for up to 12 steps, towards 0.12 eV/Å. Atoms tagged 0 stayed where the potentials put them, and those tagged 2 moved as one body. The undoped stacks' and crystalline oxides' values were calculated beforehand in the DFT code, with the same PAW files. A threshold shift is the vacuum step of a blank, which is the same stack with a layer of HfO₂, less this stack's.", "check_against_measurements": "This method missed its check: for six elements, differences between mean shifts were 0.32 V off, where 0.25 was allowed and predicting no change gives 0.44. That supports a large change's direction, and not its size. The other quantities are unchecked. No measured shift was compared for Sn. No measured shift was compared for Zr.", "limits": "There is no silicon channel, gate metal or fixed charge, and the layer was put at the interface by hand. The potentials have no explicit long-range electrostatics. PET-MAD's energies favour large dipoles more than r²SCAN's do, so it probably exaggerates differences between layers. The slab's free faces can set its gap. The melt's height is fixed by an assumed volume for each oxide, which the added thickness mostly repeats.", "note": "This is one small glass. Its step scatters from glass to glass by 0.6 to 1.2 V, depending on the layer, so only the mean of many is a prediction. A state's shares are as the DFT code divides it among the atoms, and another division would give other shares.", "zero_of_the_shifts": "The blank only adds HfO₂ to HfO₂, which should shift nothing, yet its vacuum step lies 0.26 ± 0.05 V from that of the stack with no layer, for an unknown cause. So the zero of these shifts is unsure by about that much, and those from the blank were mostly more negative than the measured ones. This layer's mean shift is negative from the blank and positive from the stack with no layer, so the calculation doesn't show which way it moves a threshold.", "threshold_shift_of_all_cells_V": {"mean": -0.092, "standard_error": 0.066, "cells": 121, "mean_from_the_stack_with_no_layer": 0.193}, "r2SCAN": {"vacuum_step_hafnia_less_silica_eV": -1.571, "slab_gap_eV": 3.643, "highest_filled_state_shares": {"O": 0.96, "Si": 0.01, "Hf": 0.01, "Sn": 0.01, "Zr": 0.02}, "lowest_empty_state_shares": {"O": 0.57, "Si": 0.03, "Hf": 0.03, "Sn": 0.32, "Zr": 0.04}, "threshold_shift_V": 0.153, "largest_force_left_eV_per_angstrom": 0.084, "dopants": {"Sn": {"effective_coordination_number": 4.84, "oxygen_bond_angstrom": 2.021, "share_of_its_oxygens_on_Si": 0.29, "share_of_its_oxygens_on_Hf": 0.47}, "Zr": {"effective_coordination_number": 5.8, "oxygen_bond_angstrom": 2.122, "share_of_its_oxygens_on_Si": 0.33, "share_of_its_oxygens_on_Hf": 0.58}}, "Si_O_Si_bridges": 41, "oxygens_on_one_Si": 14, "O_O_bonds": 0}, "structure_from_the_learned_potentials": {"cell_angstrom": [10.5, 10.5, 29.0], "elements": "O O O O O O Si O O O O O Si Si O O Si O O Si O O Si Si O O O Si O Si Si O O O O O Si O O O Si O O Si Si Si O Si Si Si Si Si O O Si Si O O O O O Si O O Si O O O O O O O Hf O Hf Hf O Hf Hf Hf O Hf O O O O O O O Hf Hf O Hf Hf O O O O Hf O O O Hf O O O O Hf O O O O O Hf O O O Hf Hf Hf O Hf O O O Hf Hf O O O O O O O O O O Hf Hf O O O Hf O Sn O Sn Zr O O Zr O O Zr O O O O Zr Sn O O O O O O Sn O", "tags": "110111010000111101000011111101010110011010100010111110011111100110000001211121212222122121212111212211212112111221112111122221221122122221211122111111111111111111111111", "positions_angstrom": [[6.737, 4.223, 10.545], [0.032, 9.897, 14.283], [5.738, 10.232, 6.154], [5.217, 8.878, 15.718], [10.484, 5.834, 11.269], [4.094, 0.473, 10.707], [6.43, 6.566, 7.382], [2.685, 6.128, 10.908], [1.25, 0.537, 7.267], [0.655, 1.933, 5.146], [3.642, 8.702, 6.592], [6.142, 5.999, 8.904], [1.862, 6.074, 14.867], [3.909, 7.141, 10.514], [10.051, 1.371, 8.939], [2.395, 0.166, 12.692], [0.728, 7.141, 7.783], [2.262, 1.863, 9.289], [9.621, 7.134, 5.236], [8.644, 1.46, 8.121], [10.139, 5.967, 7.54], [3.02, 0.403, 5.474], [1.377, 6.471, 11.792], [9.139, 3.144, 13.017], [6.508, 7.023, 14.37], [6.424, 2.072, 11.727], [7.903, 6.396, 11.147], [9.139, 6.075, 12.176], [0.461, 9.756, 5.041], [3.713, 10.0, 11.991], [0.999, 1.764, 8.303], [1.54, 5.953, 13.306], [2.16, 6.698, 7.13], [0.841, 7.569, 9.335], [5.562, 4.174, 13.194], [4.944, 6.432, 6.667], [1.363, 0.512, 5.65], [7.655, 2.264, 9.153], [9.351, 7.362, 13.144], [7.773, 0.113, 7.895], [3.161, 0.492, 9.399], [8.379, 9.39, 5.724], [3.134, 2.39, 14.67], [7.14, 9.61, 6.782], [4.124, 10.233, 6.531], [3.674, 7.267, 7.303], [0.004, 2.416, 13.473], [10.28, 2.947, 6.131], [6.556, 5.794, 10.455], [4.301, 1.373, 15.194], [0.913, 8.872, 10.311], [7.431, 2.786, 10.663], [5.265, 6.499, 11.148], [0.056, 8.493, 7.187], [9.87, 8.713, 5.735], [0.34, 3.661, 16.471], [0.855, 2.188, 16.092], [10.056, 9.649, 10.75], [1.154, 4.872, 15.692], [1.37, 7.516, 15.519], [9.024, 4.772, 13.132], [9.252, 5.818, 6.184], [8.962, 2.128, 6.669], [3.637, 8.527, 11.261], [6.225, 2.682, 13.233], [9.746, 4.379, 5.54], [3.961, 7.389, 8.898], [6.796, 8.162, 7.445], [7.65, 5.815, 6.589], [4.055, 0.388, 8.025], [0.745, 3.134, 7.447], [2.013, 9.833, 9.624], [5.219, 6.719, 22.429], [0.098, 6.732, 18.433], [1.751, 0.506, 18.264], [3.185, 8.702, 16.268], [5.218, 2.835, 23.902], [6.929, 8.502, 19.905], [3.468, 4.131, 23.532], [10.077, 8.666, 15.978], [1.719, 2.835, 23.904], [6.97, 9.382, 23.53], [10.469, 0.352, 22.144], [6.969, 2.881, 21.948], [5.957, 3.866, 15.758], [5.221, 8.087, 23.9], [5.218, 0.027, 23.954], [8.977, 4.275, 19.75], [3.467, 2.88, 21.947], [1.84, 5.699, 18.749], [3.469, 9.381, 23.53], [6.979, 1.886, 18.388], [6.966, 4.131, 23.532], [0.097, 2.968, 19.859], [1.58, 9.524, 19.646], [5.223, 1.369, 16.546], [3.469, 0.353, 22.14], [8.66, 9.549, 20.103], [8.717, 6.717, 22.43], [10.472, 8.132, 21.943], [3.639, 9.736, 18.01], [8.708, 1.774, 20.29], [10.469, 9.379, 23.531], [1.771, 1.738, 20.305], [3.47, 5.604, 22.143], [1.8, 7.04, 20.319], [5.184, 1.74, 20.252], [1.718, 6.717, 22.428], [9.708, 9.244, 17.892], [8.81, 6.995, 16.578], [1.367, 9.725, 16.706], [8.719, 8.086, 23.901], [8.718, 0.028, 23.959], [7.154, 3.224, 19.89], [3.55, 4.639, 18.345], [3.06, 7.308, 18.021], [10.47, 2.879, 21.95], [8.634, 0.465, 18.421], [10.341, 8.316, 19.775], [3.496, 3.131, 19.867], [10.466, 1.401, 18.516], [5.22, 1.468, 22.429], [3.47, 8.13, 21.945], [1.718, 5.277, 23.955], [5.218, 5.277, 23.957], [8.742, 5.826, 18.332], [1.719, 1.467, 22.432], [8.72, 2.836, 23.905], [8.861, 2.81, 11.445], [5.356, 4.236, 20.067], [8.715, 5.277, 23.958], [6.967, 5.603, 22.142], [1.765, 4.306, 20.231], [6.972, 8.132, 21.944], [1.718, 8.085, 23.899], [6.971, 0.355, 22.142], [1.72, 0.026, 23.957], [3.428, 8.411, 19.746], [10.468, 4.131, 23.534], [3.355, 1.758, 18.358], [5.045, 6.988, 20.102], [8.755, 6.96, 20.234], [8.721, 1.468, 22.433], [10.466, 5.603, 22.144], [6.443, 9.013, 13.882], [7.048, 7.039, 18.49], [5.325, 5.439, 14.775], [7.453, 2.816, 16.447], [7.682, 9.774, 12.567], [5.496, 6.351, 16.694], [1.502, 1.232, 14.278], [5.486, 1.516, 14.071], [5.165, 9.552, 20.028], [6.887, 7.929, 16.561], [9.21, 3.96, 16.514], [8.485, 1.114, 16.552], [6.856, 9.651, 18.09], [4.835, 9.707, 13.082], [5.187, 0.619, 18.483], [5.328, 5.599, 18.535], [3.275, 0.06, 15.301], [7.08, 4.467, 18.132], [1.185, 8.113, 11.773], [0.685, 4.035, 18.051], [8.044, 9.071, 15.304], [7.79, 2.696, 13.925], [9.569, 9.27, 12.636], [3.476, 6.249, 15.02]]}, "structure_after_r2SCAN": {"cell_angstrom": [10.5, 10.5, 29.0], "elements": "O O O O O O Si O O O O O Si Si O O Si O O Si O O Si Si O O O Si O Si Si O O O O O Si O O O Si O O Si Si Si O Si Si Si Si Si O O Si Si O O O O O Si O O Si O O O O O O O Hf O Hf Hf O Hf Hf Hf O Hf O O O O O O O Hf Hf O Hf Hf O O O O Hf O O O Hf O O O O Hf O O O O O Hf O O O Hf Hf Hf O Hf O O O Hf Hf O O O O O O O O O O Hf Hf O O O Hf O Sn O Sn Zr O O Zr O O Zr O O O O Zr Sn O O O O O O Sn O", "tags": "110111010000111101000011111101010110011010100010111110011111100110000001211121212222122121212111212211212112111221112111122221221122122221211122111111111111111111111111", "positions_angstrom": [[6.7, 4.168, 10.529], [0.108, 9.747, 14.212], [5.738, 10.232, 6.154], [5.313, 8.66, 15.592], [10.446, 5.723, 11.2], [4.135, 0.374, 10.672], [6.43, 6.566, 7.382], [2.657, 6.018, 10.79], [1.25, 0.537, 7.267], [0.655, 1.933, 5.146], [3.642, 8.702, 6.592], [6.142, 5.999, 8.904], [1.951, 5.861, 14.718], [3.89, 7.044, 10.48], [10.05, 1.364, 8.936], [2.435, 0.036, 12.613], [0.728, 7.141, 7.783], [2.254, 1.825, 9.308], [9.621, 7.134, 5.236], [8.644, 1.46, 8.121], [10.139, 5.967, 7.54], [3.02, 0.403, 5.474], [1.358, 6.341, 11.694], [9.184, 3.031, 12.954], [6.589, 6.798, 14.233], [6.485, 1.937, 11.626], [7.877, 6.316, 11.19], [9.143, 5.96, 12.168], [0.461, 9.756, 5.041], [3.757, 9.877, 11.929], [0.999, 1.764, 8.303], [1.578, 5.738, 13.172], [2.16, 6.698, 7.13], [0.835, 7.536, 9.334], [5.6, 3.991, 13.098], [4.944, 6.432, 6.667], [1.363, 0.512, 5.65], [7.651, 2.306, 9.083], [9.42, 7.233, 13.14], [7.773, 0.113, 7.895], [3.161, 0.457, 9.393], [8.379, 9.39, 5.724], [3.214, 2.187, 14.573], [7.14, 9.61, 6.782], [4.124, 10.233, 6.531], [3.674, 7.267, 7.303], [0.036, 2.288, 13.414], [10.28, 2.947, 6.131], [6.541, 5.739, 10.453], [4.376, 1.153, 15.072], [0.948, 8.825, 10.316], [7.445, 2.755, 10.606], [5.234, 6.411, 11.147], [0.056, 8.493, 7.187], [9.87, 8.713, 5.735], [0.458, 3.442, 16.328], [0.991, 1.96, 16.012], [10.12, 9.635, 10.768], [1.295, 4.642, 15.561], [1.448, 7.292, 15.365], [9.061, 4.654, 13.127], [9.252, 5.818, 6.184], [8.962, 2.128, 6.669], [3.584, 8.411, 11.234], [6.268, 2.507, 13.138], [9.746, 4.379, 5.54], [3.961, 7.389, 8.898], [6.796, 8.162, 7.445], [7.65, 5.815, 6.589], [4.055, 0.388, 8.025], [0.745, 3.134, 7.447], [2.031, 9.783, 9.603], [5.359, 6.496, 22.257], [0.231, 6.523, 18.27], [1.89, 0.299, 18.104], [3.269, 8.473, 16.133], [5.358, 2.612, 23.73], [7.06, 8.291, 19.74], [3.608, 3.908, 23.36], [10.184, 8.433, 15.833], [1.859, 2.613, 23.733], [7.11, 9.16, 23.358], [10.609, 0.13, 21.972], [7.108, 2.659, 21.776], [6.009, 3.636, 15.645], [5.361, 7.865, 23.728], [5.358, -0.195, 23.782], [9.11, 4.043, 19.58], [3.607, 2.658, 21.776], [1.963, 5.479, 18.588], [3.609, 9.159, 23.358], [7.099, 1.66, 18.221], [7.106, 3.909, 23.36], [0.225, 2.738, 19.693], [1.7, 9.296, 19.48], [5.345, 1.116, 16.388], [3.609, 0.131, 21.968], [8.784, 9.336, 19.953], [8.857, 6.495, 22.258], [10.612, 7.909, 21.772], [3.753, 9.52, 17.865], [8.836, 1.553, 20.123], [10.609, 9.156, 23.359], [1.914, 1.51, 20.126], [3.61, 5.381, 21.971], [1.954, 6.805, 20.154], [5.324, 1.521, 20.087], [1.858, 6.495, 22.256], [9.788, 9.001, 17.735], [8.913, 6.756, 16.429], [1.461, 9.469, 16.591], [8.859, 7.864, 23.729], [8.858, -0.194, 23.787], [7.287, 2.99, 19.722], [3.689, 4.427, 18.197], [3.169, 7.095, 17.852], [10.61, 2.656, 21.778], [8.755, 0.249, 18.245], [10.464, 8.117, 19.605], [3.631, 2.912, 19.703], [10.594, 1.157, 18.37], [5.36, 1.246, 22.258], [3.61, 7.908, 21.774], [1.858, 5.054, 23.783], [5.358, 5.055, 23.785], [8.875, 5.613, 18.19], [1.859, 1.245, 22.26], [8.86, 2.614, 23.733], [8.884, 2.778, 11.372], [5.5, 4.017, 19.914], [8.855, 5.055, 23.786], [7.107, 5.381, 21.97], [1.895, 4.076, 20.064], [7.112, 7.91, 21.773], [1.858, 7.863, 23.727], [7.111, 0.133, 21.97], [1.86, -0.196, 23.786], [3.55, 8.196, 19.585], [10.608, 3.909, 23.362], [3.498, 1.554, 18.19], [5.165, 6.762, 19.931], [8.89, 6.743, 20.064], [8.861, 1.246, 22.261], [10.606, 5.381, 21.972], [6.479, 8.793, 13.784], [7.167, 6.804, 18.343], [5.397, 5.228, 14.672], [7.566, 2.604, 16.27], [7.697, 9.578, 12.475], [5.59, 6.138, 16.56], [1.561, 1.072, 14.171], [5.539, 1.317, 13.93], [5.294, 9.329, 19.871], [7.007, 7.703, 16.421], [9.334, 3.717, 16.318], [8.61, 0.906, 16.386], [6.977, 9.422, 17.928], [4.883, 9.528, 12.998], [5.316, 0.393, 18.32], [5.468, 5.37, 18.39], [3.345, -0.148, 15.204], [7.217, 4.248, 17.967], [1.172, 7.988, 11.754], [0.785, 3.821, 17.904], [8.127, 8.857, 15.168], [7.834, 2.531, 13.838], [9.59, 9.14, 12.604], [3.561, 6.063, 14.86]]}, "run_times": ["melt and quench of 2 cells with the learned potential PET-MAD, 64 runs (168 atoms): 2,034 to 7,077 s each on 4 vCPUs (AMD EPYC, Intel Xeon).", "r²SCAN relaxation, 127 runs (168 atoms): 129 to 1,223 s each on 16 vCPUs (AMD EPYC, Intel Xeon).", "HSE06 single point, 4 runs (168 atoms): 592 to 696 s each on 16 vCPUs (AMD EPYC, Intel Xeon)."]}